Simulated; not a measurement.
{"material": "P4/mmm CuAu(001) on Fm-3m LaN(100)", "family": "metals on semiconductors and insulators", "design": {"substrate": "LaN", "film": "CuAu", "fit": 1}, "method": "One abrupt interface between two stoichiometric slabs in vacuum, at 0 K, with the film strained to the substrate. Indices are on the axes of each space group's standard setting. Each crystal was relaxed beforehand in r²SCAN+rVV10 in VASP. The learned potential PET-MAD ranked its faces and endings, and with D3 chose the arrangement, and but for magnetic metals and some other magnets set the film's thinning and inner displacements and each slab's far face, which DFT holds as they are. r²SCAN+rVV10 in our DFT code (PAW, 480 eV, dipole correction) relaxed up to 6 Å on each side of the interface, and the same atoms of each slab alone, for up to three pairs of endings. The values are those of the pair with the highest work of separation less the cost of its two cuts, which is the potential's less what the bare slabs gain in DFT. Band edges are those of the unstrained bulk crystals in HSE06, plus any spin–orbit shift from r²SCAN in VASP, lined up by the atoms' potentials in each slab's middle, and followed to the interface along any field there.", "check_against_measurements": {"summary": "The barriers were compared with published measurements on 249 pairs, whatever face was measured and with a pair's two barriers related by its measured gap, and were 0.45 eV off for electrons and 0.53 for holes (root mean square), with the largest misses on wide gaps. Their differences between two substrates under one metal beat predicting none, though for electrons only narrowly without the gaps of over 5 eV, but those between two metals on one substrate didn't: they were 0.44 eV off against 0.38, though 70% of those measured at 0.2 eV or more had the right sign. The works were compared with those of 62 pairs, mostly from liquid drops on ceramics or glass and then raised by 28% (the median by which the solid metals' calculated surface energies exceed their liquids' measured surface tensions), and were 0.76 J/m² too high on average, most of all on nitrides, SiC and diamond, and their differences were worse than predicting none (1.04 against 0.54 J/m²). The dipole is unchecked. Where two metals' barriers were calculated to differ by 0.65 eV or more, the measured difference was typically a third of that, so a ranking of metals is the calculation's, and may not hold in real contacts. The 25 electron barriers that were calculated at 0.6 eV or less, with 1.5 eV or more for holes, were 0.5 eV too low on average. About a fifth of the library was added after this comparison: most of its magnets, ordered alloys and semimetals, every crystal of over 24 atoms, and those with Pr, Nd or a noble gas. Eleven electron barriers with those metals, seven of them Cr's, were then 0.77 eV off, or 0.43 without Cr on BN, which was 2.2 eV too low. Three more were stopped unfinished.", "properties": {"electron barrier": {"bar": "missed, with an error in a change of substrate of 0.63 eV, against a bar of 0.40 and 1.31 for predicting no change", "least_change_taken_as_resolved": "0.65 eV"}, "hole barrier": {"bar": "missed, with an error in a change of substrate of 0.80 eV, against a bar of 0.40 and 1.71 for predicting no change", "least_change_taken_as_resolved": "0.8 eV"}}, "failed": {"a barrier's change between two metals on one substrate": "an error of 0.44 eV, against a bar of 0.40 and 0.38 for predicting no change", "work of separation": "an error in a change of 1.04 J/m², against a bar of 0.45 and 0.54 for predicting no change"}}, "warnings": ["Nothing tests how far the two crystals would react in time, or whether this interface could be grown. Other faces, endings or oxygen contents can give very different values."], "caution": "Some of these results are doubtful; see the notes after them.", "substrate": {"formula": "LaN", "space_group": "Fm-3m", "face": "(100)", "cells_in_the_ending": 1, "outer_planes_before_relaxing": "LaN, LaN at 2.6 Å", "on_the_relaxed_bare_face": "each element's outermost atom lies at a depth of 0.0 Å for La and 0.2 Å for N", "hse06_gap_eV": 0.64, "r2scan_rvv10_gap_without_spin_orbit_coupling_eV": 0.13, "spin_orbit_coupling_included": true, "bare_ionisation_energy_eV": 3.41, "bare_electron_affinity_eV": 2.77}, "film": {"formula": "CuAu", "space_group": "P4/mmm", "face": "(001)", "cells_in_the_ending": 1, "outer_planes_before_relaxing": "Cu, Au at 1.7 Å", "on_the_relaxed_bare_face": "each element's outermost atom lies at a depth of 0.0 Å for Cu and 1.2 Å for Au", "note": "The lattice lengths are the unstrained crystal's, and the bare levels the strained film's.", "bare_work_function_eV": 4.43}, "fit": "8 cells of CuAu(001) on 5 of LaN(100), with [1-10] along [01-3], in 70.0 Å² and 154 atoms; the film is strained by +2.1% and +2.1% in the plane and −4.2% along its normal", "values": {"electron_barrier_eV": -0.32, "hole_barrier_eV": 0.96, "work_of_separation_J_per_m2": 2.24, "shortest_distance_across_A": 1.88, "interface_dipole_eV": 1.98}, "standard_errors": {"electron_barrier_eV": 0.32, "hole_barrier_eV": 0.32, "interface_dipole_eV": 0.32}, "definitions": {"electron_barrier_eV": "The substrate's conduction edge less the Fermi level.", "hole_barrier_eV": "The Fermi level less the substrate's valence edge.", "work_of_separation_J_per_m2": "The energy to part the interface into two relaxed slabs, with the film still strained.", "shortest_distance_across_A": "The shortest distance between an atom of the substrate and one of the film.", "interface_dipole_eV": "How far joining raises the film's levels against the substrate's, from where a common vacuum level puts them.", "standard_errors": "Rough allowances for tied endings, a field in a slab, charge in r²SCAN's bands or a semimetal's gap on the k-mesh. They aren't statistical, and leave out the method's own error."}, "search": ["the learned potential PET-MAD, with D3's dispersion, relaxed 32 placings of 2 pairs of endings, and has a work of separation of 2.33 J/m² for this one", "LaN ends, before relaxing and in one cell of its face, in LaN, LaN at 2.6 Å", "CuAu ends, before relaxing and in one cell of its face, in Cu, Au at 1.7 Å"], "other_endings": ["in the same DFT with CuAu ending in Au, Cu at 1.7 Å, which ranks 0.91 J/m² behind: electron barrier −0.05 eV, hole barrier 0.69 eV, dipole +2.33 eV and work of separation 1.36 J/m², with a bare work function of 5.05 eV for CuAu and Au–N nearest across (its joined cell's furthest atom, of Au, moved 0.81 Å; less sure, for charge in r²SCAN's own bands and a negative barrier)"], "bonding": "shortest distance across 1.88 Å (Cu–N, the film's atom first); contacts within 1.17 times their covalent radii and 0.7 Å of both atoms' shortest: Cu–N 7.1 per nm² at 1.88–1.97 Å, Cu–La 5.7 per nm² at 2.89–3.60 Å, Au–La 2.9 per nm² at 3.22–3.67 Å", "structure": {"cell_A": [[3.741, 7.481, 0.0], [-7.481, 3.741, 0.0], [0.0, 0.0, 48.0]], "symbols": "La N La N La N La N La N La N La N La N La N La N La N La N La N La N La N La N La N La N La N La N La N La N La N La N La N La N La N La N La N La N La N La N La N La N La N La N La N La N La N La N La N La N La N La N La N Au Cu Au Cu Au Cu Au Cu Au Cu Au Cu Au Cu Au Cu Au Cu Au Cu Au Cu Au Cu Au Cu Au Cu Au Cu Au Cu Au Cu Au Cu Au Cu Au Cu Au Cu Au Cu Au Cu Au Cu Au Cu Au Cu Au Cu Au Cu Au Cu Au Cu Au Cu Au Cu", "substrate_atoms": 90, "positions_from_the_learned_potential_A": [[-3.74, 3.74, 6.72], [-1.88, 5.6, 6.81], [-1.87, 5.61, 9.25], [-3.74, 3.74, 9.17], [-3.74, 3.74, 11.84], [-1.87, 5.61, 11.84], [-1.87, 5.61, 14.49], [-3.74, 3.74, 14.49], [-3.74, 3.74, 17.13], [-1.87, 5.61, 17.13], [-1.87, 5.61, 19.78], [-3.74, 3.74, 19.78], [-3.74, 3.74, 22.42], [-1.87, 5.61, 22.42], [-1.85, 5.61, 24.99], [-3.74, 3.74, 25.0], [-3.75, 3.73, 27.42], [-1.82, 5.57, 27.43], [-3.74, 7.48, 6.72], [-1.88, 9.34, 6.81], [-1.87, 9.35, 9.25], [-3.74, 7.48, 9.17], [-3.74, 7.48, 11.84], [-1.87, 9.35, 11.84], [-1.87, 9.35, 14.49], [-3.74, 7.48, 14.49], [-3.74, 7.48, 17.13], [-1.87, 9.35, 17.13], [-1.87, 9.35, 19.78], [-3.74, 7.48, 19.78], [-3.74, 7.48, 22.42], [-1.87, 9.35, 22.42], [-1.89, 9.33, 25.0], [-3.73, 7.5, 25.07], [-3.71, 7.5, 27.61], [-1.87, 9.3, 27.44], [-7.48, 3.74, 6.72], [-5.62, 5.6, 6.81], [-5.61, 5.61, 9.25], [-0.0, 0.0, 9.17], [-7.48, 3.74, 11.84], [-5.61, 5.61, 11.84], [-5.61, 5.61, 14.49], [0.0, 0.0, 14.49], [0.0, 0.0, 17.13], [-5.61, 5.61, 17.13], [-5.61, 5.61, 19.78], [-7.48, 3.74, 19.78], [0.0, 0.0, 22.42], [-5.61, 5.61, 22.42], [-5.62, 5.63, 24.98], [3.73, 7.49, 25.09], [3.7, 7.49, 27.59], [-5.58, 5.69, 27.37], [0.0, 3.74, 6.72], [1.86, 5.6, 6.81], [1.87, 5.61, 9.25], [-0.0, 3.74, 9.17], [0.0, 3.74, 11.84], [1.87, 5.61, 11.84], [1.87, 5.61, 14.49], [-0.0, 3.74, 14.49], [-0.0, 3.74, 17.13], [1.87, 5.61, 17.13], [1.87, 5.61, 19.78], [0.0, 3.74, 19.78], [-0.0, 3.74, 22.42], [1.87, 5.61, 22.42], [1.88, 5.6, 25.01], [-0.0, 3.74, 25.07], [-0.0, 3.73, 27.58], [1.91, 5.62, 27.47], [0.0, 7.48, 6.72], [-1.88, 1.86, 6.81], [-1.87, 1.87, 9.25], [-0.0, 7.48, 9.17], [0.0, 7.48, 11.84], [-1.87, 1.87, 11.84], [-1.87, 1.87, 14.49], [-0.0, 7.48, 14.49], [-0.0, 7.48, 17.13], [-1.87, 1.87, 17.13], [-1.87, 1.87, 19.78], [0.0, 7.48, 19.78], [-0.0, 7.48, 22.42], [-1.87, 1.87, 22.42], [-1.86, 1.85, 24.99], [0.01, 7.48, 25.03], [0.01, 7.45, 27.54], [-1.93, 1.87, 27.48], [-2.71, 6.27, 41.28], [-4.58, 7.21, 39.69], [-2.7, 6.27, 38.03], [-4.58, 7.21, 36.4], [-2.71, 6.27, 34.75], [-4.55, 7.39, 33.17], [-2.77, 6.34, 31.51], [-5.49, 5.61, 29.23], [-4.58, 2.53, 41.28], [-6.45, 3.47, 39.69], [-4.57, 2.53, 38.03], [-6.45, 3.47, 36.4], [-4.58, 2.53, 34.75], [-6.55, 3.42, 33.02], [-4.5, 2.27, 31.64], [-6.35, 3.65, 30.43], [-1.77, 3.47, 41.28], [-3.64, 4.4, 39.69], [-1.77, 3.47, 38.03], [-3.64, 4.4, 36.4], [-1.77, 3.47, 34.75], [-3.63, 4.34, 33.17], [-1.76, 3.59, 31.51], [-3.81, 4.24, 30.24], [1.03, 4.4, 41.28], [-0.84, 5.34, 39.69], [1.04, 4.4, 38.03], [-0.83, 5.34, 36.4], [1.04, 4.4, 34.75], [-0.8, 5.43, 33.1], [0.98, 4.46, 31.42], [-1.82, 5.49, 29.34], [0.1, 7.21, 41.28], [-1.77, 8.14, 39.69], [0.1, 7.21, 38.03], [-1.77, 8.14, 36.4], [0.1, 7.21, 34.75], [-1.81, 8.08, 33.15], [-0.21, 7.06, 30.85], [-1.64, 9.21, 29.35], [-0.84, 0.66, 41.28], [-2.71, 1.6, 39.69], [-0.83, 0.66, 38.03], [-2.71, 1.6, 36.4], [-0.83, 0.66, 34.75], [-2.57, 1.48, 33.06], [2.43, 7.7, 31.05], [-2.27, 2.05, 29.42], [-5.51, 5.34, 41.28], [0.1, 2.53, 39.69], [-5.51, 5.34, 38.03], [0.1, 2.53, 36.4], [-5.51, 5.34, 34.75], [-0.0, 2.5, 33.11], [-5.42, 5.55, 31.78], [-0.01, 2.25, 30.39], [-3.64, 9.08, 41.28], [1.97, 6.27, 39.69], [-3.64, 9.08, 38.03], [1.97, 6.27, 36.4], [-3.64, 9.08, 34.75], [1.95, 6.25, 33.1], [-3.69, 8.93, 31.18], [1.85, 5.71, 29.39]], "relaxed_positions_A": [[-3.74, 3.74, 6.72], [-1.88, 5.6, 6.81], [-1.87, 5.61, 9.25], [-3.74, 3.74, 9.17], [-3.74, 3.74, 11.84], [-1.87, 5.61, 11.84], [-1.87, 5.61, 14.49], [-3.74, 3.74, 14.49], [-3.74, 3.74, 17.13], [-1.87, 5.61, 17.13], [-1.87, 5.61, 19.78], [-3.74, 3.74, 19.78], [-3.74, 3.74, 22.42], [-1.87, 5.61, 22.42], [-1.86, 5.62, 25.05], [-3.74, 3.74, 25.07], [-3.76, 3.73, 27.52], [-1.83, 5.57, 27.5], [-3.74, 7.48, 6.72], [-1.88, 9.34, 6.81], [-1.87, 9.35, 9.25], [-3.74, 7.48, 9.17], [-3.74, 7.48, 11.84], [-1.87, 9.35, 11.84], [-1.87, 9.35, 14.49], [-3.74, 7.48, 14.49], [-3.74, 7.48, 17.13], [-1.87, 9.35, 17.13], [-1.87, 9.35, 19.78], [-3.74, 7.48, 19.78], [-3.74, 7.48, 22.42], [-1.87, 9.35, 22.42], [-1.9, 9.34, 25.06], [-3.73, 7.5, 25.13], [-3.71, 7.5, 27.73], [-1.86, 9.29, 27.53], [-7.48, 3.74, 6.72], [-5.62, 5.6, 6.81], [-5.61, 5.61, 9.25], [-0.0, 0.0, 9.17], [-7.48, 3.74, 11.84], [-5.61, 5.61, 11.84], [-5.61, 5.61, 14.49], [0.0, 0.0, 14.49], [0.0, 0.0, 17.13], [-5.61, 5.61, 17.13], [-5.61, 5.61, 19.78], [-7.48, 3.74, 19.78], [0.0, 0.0, 22.42], [-5.61, 5.61, 22.42], [-5.62, 5.64, 25.06], [3.73, 7.49, 25.17], [3.71, 7.49, 27.71], [-5.58, 5.71, 27.47], [0.0, 3.74, 6.72], [1.86, 5.6, 6.81], [1.87, 5.61, 9.25], [-0.0, 3.74, 9.17], [0.0, 3.74, 11.84], [1.87, 5.61, 11.84], [1.87, 5.61, 14.49], [0.0, 3.74, 14.49], [0.0, 3.74, 17.13], [1.87, 5.61, 17.13], [1.87, 5.61, 19.78], [0.0, 3.74, 19.78], [0.0, 3.74, 22.42], [1.87, 5.61, 22.42], [1.88, 5.6, 25.08], [-0.0, 3.73, 25.14], [-0.01, 3.74, 27.69], [1.91, 5.61, 27.56], [0.0, 7.48, 6.72], [-1.88, 1.86, 6.81], [-1.87, 1.87, 9.25], [-0.0, 7.48, 9.17], [0.0, 7.48, 11.84], [-1.87, 1.87, 11.84], [-1.87, 1.87, 14.49], [0.0, 7.48, 14.49], [0.0, 7.48, 17.13], [-1.87, 1.87, 17.13], [-1.87, 1.87, 19.78], [0.0, 7.48, 19.78], [0.0, 7.48, 22.42], [-1.87, 1.87, 22.42], [-1.86, 1.86, 25.06], [0.01, 7.47, 25.09], [0.01, 7.46, 27.63], [-1.95, 1.87, 27.55], [-2.69, 6.29, 41.41], [-4.56, 7.22, 39.83], [-2.69, 6.29, 38.16], [-4.56, 7.22, 36.53], [-2.69, 6.29, 34.89], [-4.52, 7.43, 33.26], [-2.79, 6.33, 31.6], [-5.5, 5.59, 29.35], [-4.56, 2.54, 41.41], [-6.43, 3.48, 39.83], [-4.56, 2.55, 38.16], [-6.43, 3.48, 36.53], [-4.56, 2.54, 34.89], [-6.54, 3.42, 33.13], [-4.49, 2.22, 31.76], [-6.36, 3.67, 30.56], [-1.76, 3.48, 41.41], [-3.63, 4.41, 39.83], [-1.75, 3.48, 38.16], [-3.63, 4.41, 36.53], [-1.76, 3.48, 34.89], [-3.61, 4.34, 33.28], [-1.74, 3.63, 31.59], [-3.83, 4.2, 30.37], [1.05, 4.41, 41.41], [-0.82, 5.35, 39.83], [1.05, 4.42, 38.16], [-0.82, 5.35, 36.53], [1.05, 4.41, 34.89], [-0.79, 5.46, 33.19], [1.0, 4.47, 31.55], [-1.88, 5.45, 29.42], [0.11, 7.22, 41.41], [-1.76, 8.15, 39.83], [0.12, 7.22, 38.16], [-1.76, 8.16, 36.53], [0.11, 7.22, 34.89], [-1.82, 8.06, 33.26], [-0.26, 7.05, 30.81], [-1.65, 9.25, 29.44], [-0.82, 0.67, 41.41], [-2.69, 1.61, 39.83], [-0.82, 0.67, 38.16], [-2.69, 1.61, 36.53], [-0.82, 0.67, 34.89], [-2.53, 1.51, 33.17], [2.36, 7.66, 31.12], [-2.22, 2.07, 29.49], [-5.5, 5.35, 41.41], [0.11, 2.54, 39.83], [-5.5, 5.35, 38.16], [0.11, 2.54, 36.53], [-5.5, 5.35, 34.89], [-0.01, 2.53, 33.23], [-5.42, 5.55, 31.93], [-0.01, 2.21, 30.56], [-3.63, 9.09, 41.41], [1.98, 6.28, 39.83], [-3.63, 9.09, 38.16], [1.98, 6.29, 36.53], [-3.63, 9.09, 34.89], [1.98, 6.27, 33.23], [-3.68, 8.93, 31.24], [1.84, 5.7, 29.48]], "largest_force_eV_per_A": 0.036}, "notes_on_the_results": {"known_limit": "Against measurements of liquid metals on crystals with a gap, this method's works of separation did worse than predicting no change. They are those of ideal, clean faces, and can be many times the measured ones, above all on diamond, SiC and nitrides. Our DFT code often warns that a k-mesh, which is shifted off Γ, lacks the crystal's symmetry. For 107 bulk crystals with that warning, the HSE06 gaps were within 0.1 eV of VASP's. Its effect on the slabs is untested. ", "warnings": ["The Fermi level has reached r²SCAN's own conduction band, whose carriers hold it back, so the barriers are less sure. The edges are read just behind the relaxed atoms.", "A negative barrier's size isn't reliable, since the edges were corrected after the charge had settled, and the k-mesh misses the band's extremum. It means that there is little or no barrier, and that the other is about the gap.", "The joined cell has rearranged, moving an atom of Cu in CuAu by 2.0 Å, and another search could end elsewhere.", "The crystals have begun to react or mix, and the values include that. These atoms have lost at least half of their shortest bonds to their own crystal, and are bonded to the other: 1 Cu of CuAu (from Au to N) and 1 Cu of CuAu (from Cu to N).", "The calculated cell of CuAu differs in shape from its measured one by over 5%, so the fit and the strains may not be the real crystal's."]}, "run_times": ["structure search with the learned potential PET-MAD and D3 (154 atoms): 202 s on 16 vCPUs (AMD EPYC).", "r²SCAN+rVV10 potentials and edges of a bulk crystal in our DFT code (2 atoms): 3 s on 16 vCPUs (AMD EPYC).", "HSE06 band edges of a bulk crystal in our DFT code (2 atoms): 4 s on 16 vCPUs (AMD EPYC).", "r²SCAN+rVV10 relaxation of a slab in our DFT code, 5 runs (64 to 154 atoms): 70 to 1,016 s each on 16 vCPUs (Intel Xeon).", "r²SCAN+rVV10 single point of a slab in our DFT code, 5 runs (64 to 154 atoms): 48 to 1,087 s each on 16 vCPUs (AMD EPYC, Intel Xeon)."]}